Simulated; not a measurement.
{"formula": "Ba5ZnI4", "space_group": "I4/m", "property": "magnetic ground state among collinear orders", "method": {"name": "r²SCAN+rVV10", "program": "dft", "known_error": "On oxides and halides that come out as metals without a U in our tests, it told rightly whether a magnet has a net moment or is an antiferromagnet in 25 of 44, and gave moments to 32 of 38 that have no magnetic order. Its competing phases and elements may have used any of our builds. Put on one zero, their energies agreed within 0.13 meV per atom in nine of ten, but about one magnetic run in fifty ended in another state."}, "notes": ["The moments are spins alone, and a site's is that within a sphere whose radius is about 0.4 of its atom's shortest bond.", "A label such as Ba2 counts that element's sites, in the structure's order.", "The values with spin–orbit coupling rest on a further run, with no atom moved and the spins started along c. All the others leave it out.", "Without a U, r²SCAN+rVV10 can turn an insulating oxide or halide with moments into a metal.", "r²SCAN+rVV10 can give a metal moments that are too large, or that the real one lacks, and can choose the wrong order."], "caution": "Some of these results are doubtful; see the notes after them.", "values": {"magnetic_order": "antiferromagnetic", "kind_of_order_is_decided_in_this_method": true, "net_moment_μB_per_formula_unit": 0.0, "site_moments_μB": {"Ba2": [0.06, -0.06], "Zn": [0.26, -0.26]}, "with_spin_orbit": {"sizes_of_spin_moments_μB": {"Zn": 0.27}}, "without_it_on_the_same_k_points": {"sizes_of_spin_moments_μB": {"Zn": 0.27}}, "list_of_orders": [{"order": "the ground state's order (spins opposed in all of the Zn–Zn pairs at 6.97 Å and half at 8.52 Å)", "energy_meV_per_magnetic_atom": -24}, {"order": "spins opposed in none of the Zn–Zn pairs at 6.97 Å and all at 8.52 Å", "energy_meV_per_magnetic_atom": -17.4}, {"order": "spins opposed in none of the Zn–Zn pairs at 6.97 Å and half at 8.52 Å", "energy_meV_per_magnetic_atom": -0.6}, {"order": "parallel spins", "energy_meV_per_magnetic_atom": 0}]}, "structure": {"cell": {"a": 10.987, "c": 6.964}, "sites": [["Ba", "2a", 0, 0, 0], ["Ba", "8h", 0.2187, 0.3999, 0], ["Zn", "2b", 0, 0, 0.5], ["I", "8h", 0.0915, 0.691, 0]], "relaxed_in": "r²SCAN+rVV10", "starting_structure": "a calculated one from the Alexandria database"}, "ground_state": {"method": "r²SCAN+rVV10", "program": "dft", "energy_above_hull_meV_per_atom": 0}, "notes_on_the_results": {"notes": ["By their coarse meshes of k-points, the list's energies can be several meV off.", "Spins are opposed in all of the Zn–Zn pairs at 6.96 Å and in half at 8.51 Å. The spins form alternating (101) layers, 5.9 Å apart.", "This is the lowest state found from six collinear starts. The list's distances and energies, per Zn, are from rougher runs with fewer k-points, on the structure relaxed from parallel spins. With the two compared states relaxed and with the full k-points, this state lies 24 meV per Zn below parallel spins. The list leaves out the state without moments, which lies at +36.", "In its magnetic order, a distortion shifts atoms by up to 0.02 Å, which is averaged out in the structure that is given."]}}